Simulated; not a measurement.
{"formula": "Ba3CaTi2O8", "space_group": "P-3m1", "property": "orbital make-up of the electronic states", "method": {"name": "r²SCAN, with Löwdin's projections of the states", "program": "our DFT code", "known_error": "In our tests on 61 crystals, our DFT code and VASP agreed within 0.05 eV on a centre and 1 point on a share nine times in ten, but another choice of orbitals often changes a share by 10 to 60% of itself, and typically moves a centre by 0.1 eV, or by 0.3 for an early metal's d and 0.7 for a metal's p."}, "notes": ["Our DFT code projects the states on free atoms' orbitals, made orthogonal by Löwdin's method, and our own script averages over energy, so counts and shares are approximate.", "A shell's centre is the mean energy of the middle 80% of its filled states, over all its element's atoms, and its marks are the means around their 10% and 90% points. Its count includes its share of the bonds, so a formally empty shell has one too.", "What a shell has below the lowest energy that is counted, as in the 2s bands of N, O and F, is left out, so its count can be short.", "Energies are from the valence-band top, and states are counted down to −12 eV, or −17 for Ba 5p. A shell may have gaps between its marks, so its centre is a mean and needn't be a level. Weight in a distant band can pull a mark far out, and the centre too.", "The shares of the highest filled and the lowest empty state are means over any states that are degenerate with them. Those within 0.3 eV can differ, since a flatter band nearby can outweigh that state.", "The rest of the states lies in shells that aren't named, such as most elements' outer s, or in no orbital, as between the atoms. At the lowest empty state it is so large that the named shells are a poor description. Most metals' empty p shells aren't projected on, so their neighbours' counts and shares take in part of that weight.", "The empty d shells of Ba and Ca are projected on for the shares, and not for the counts.", "The d shells of Ba and Ca are wide enough to take in part of the neighbours' states, so their weight in the filled states can be too high.", "These states are calculated without spin–orbit coupling, which would split Ba 5p.", "The remaining notes are on the crystal's structure and ground state.", "In a wide-gap oxide of Ti, V, Nb, Ta, Mo or W, the gap in r²SCAN is typically 0 to 15% below the measured edge of absorption, by our tests."], "values": {"filled_shells": {"Ba 5p": {"electrons_per_atom": 5.9, "centre_eV": -10.46, "lower_mark_eV": -10.7, "upper_mark_eV": -10.1}, "Ti 3d": {"electrons_per_atom": 2.2, "centre_eV": -1.87, "lower_mark_eV": -2.4, "upper_mark_eV": -1.2}, "O 2p": {"electrons_per_atom": 5.1, "centre_eV": -1.21, "lower_mark_eV": -2.2, "upper_mark_eV": -0.2}}, "shares_within_0.3_eV_of_the_valence_band_top_percent": {"O 2p": 95, "Ba 5d": 3, "Ti 3d": 1, "the rest": 2}, "shares_within_0.3_eV_of_the_conduction_band_bottom_percent": {"Ti 3d": 61, "Ba 5d": 16, "Ca 3d": 9, "O 2p": 8, "the rest": 5}, "shares_of_the_highest_filled_state_percent": {"O 2p": 96, "Ba 5d": 2, "the rest": 1}, "shares_of_the_lowest_empty_state_percent": {"Ba 5d": 23, "Ti 3d": 12, "Ca 3d": 4, "O 2p": 4, "the rest": 55}}, "structure": {"cell": {"a": 5.973, "c": 7.56}, "sites": [["Ba", "1a", 0, 0, 0], ["Ba", "2d", "1/3", "2/3", 0.3462], ["Ca", "1b", 0, 0, 0.5], ["Ti", "2d", "1/3", "2/3", 0.79], ["O", "2d", "1/3", "2/3", 0.0252], ["O", "6i", 0.1717, 0.8283, 0.6937]], "relaxed_in": "r²SCAN", "starting_structure": "a calculated one from the Alexandria database"}, "ground_state": {"method": "r²SCAN", "program": "our DFT code", "energy_above_hull_meV_per_atom": 9, "magnetic_order": "none"}, "notes_on_the_results": {"notes": ["The highest energy at which Ba 5p holds most of the states is −10.14 eV, and the next band begins 7.55 eV above that."]}, "run_times": {"this_property": ["Our DFT code, r²SCAN single point with density of states, 2 runs (14 atoms, 100 k-points, 968-point k-mesh for the density of states): 15 to 30 s each on 16 vCPUs.", "Of these, the runs added for the analysis of the shells (methods run: r²SCAN) used 8.0 vCPU-minutes.", "Of these, the runs added for the analysis of the band edges (methods run: r²SCAN) used 4.0 vCPU-minutes.", "A calculation may also rest on runs that weren't added for it."]}}